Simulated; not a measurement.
{"formula": "BaAu2GeSe2S2", "space_group": "C2", "property": "Mössbauer parameters", "of": {"nucleus": "197Au"}, "method": {"name": "r²SCAN+rVV10", "program": "dft", "known_error": "Those of linear gold(I) were 11 to 38% too small, and those of square-planar gold(III) up to 1.9 mm/s off, most of all where the measured one is near zero."}, "notes": ["Spin–orbit coupling is left out, which can move the gradients at and beside Au. In our tests it moved some heavy elements' by next to nothing, and Bi's in Bi₂Se₃ by over half."], "caution": "The crystal's structure or ground state is in some doubt; see the notes after the results.", "structure": {"cell": {"a": 10.296, "b": 7.807, "c": 6.536, "beta": 127.5}, "sites": [["Ba", "2a", 0, 0, 0], ["Au", "4c", 0.1781, 0.4825, 0.16], ["Ge", "2b", 0, 0.487, 0.5], ["Se", "4c", 0.1684, 0.6654, 0.4557], ["S", "4c", 0.1619, 0.3191, 0.8477]], "relaxed_in": "r²SCAN+rVV10", "starting_structure": "a calculated one from the Open Quantum Materials Database"}, "values": {"sites": {"Au": {"isomer_shift_mm_per_s": null, "quadrupole_splitting_mm_per_s": -4.51, "Vzz_1e21_V_per_m2": -42.5, "asymmetry": 0.06, "Vzz_axis": "along its bonds to S and Se"}}}, "ground_state": {"method": "r²SCAN+rVV10", "program": "dft", "energy_above_hull_meV_per_atom": 29, "magnetic_order": "none"}, "notes_on_the_results": {"notes": ["The parameters are for atoms at rest. Velocities are for the γ ray of 77.3 keV. The splitting has the sign of eQVzz, for the ground level's tabulated quadrupole moment Q of +547 mb (Stone, IAEA, INDC(NDS)-0833, 2021).", "At Au the isomer shift comes out as +1.66 mm/s.", "By Löwdin's projections in the DFT code, Au's d orbitals hold 9.70 electrons, and dxy + dx²−y² − (dxz + dyz)/2 − dz² is +0.20, with z along the axis of Vzz. These counts move charge from anions to cations, so they compare only between sites with like neighbours, and to about 0.03 electron. A positive imbalance makes Vzz more positive, but uneven p orbitals, which aren't counted, often outweigh it.", "The isomer shift is against a source in Pt, from the density at the nucleus by a straight line that is fitted to the measured shifts of 12 sites. It misses those by nearly a fifth of their range, so the shift isn't given as a value.", "The remaining notes are on the crystal's structure and ground state.", "At its size, the gap in r²SCAN+rVV10 is typically 20 to 40% too narrow, by our tests, and can be under half the real one."]}, "run_times": {"this_property": ["r²SCAN+rVV10 single point with electric field gradients (8 atoms, 192 k-points): 19 s on 4 vCPUs (Intel Xeon).", "r²SCAN+rVV10 single point (8 atoms, 192 k-points): 41 s on 4 vCPUs (AMD EPYC).", "Together these used 4.0 vCPU-minutes."]}}